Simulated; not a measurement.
{"formula": "Sc4SnO", "space_group": "C2/c", "property": "electric field gradients and quadrupole couplings", "method": {"name": "r²SCAN", "program": "dft", "known_error": "In our tests on 74 crystals, 83 quadrupole couplings of various elements lay typically 10% from the measured ones, and within 25% four times in five, though small ones can be far off."}, "notes": ["The gradients are for atoms at rest. Vzz is the tensor's principal value of largest size. A coupling is the size of eQVzz/h, for the isotope's tabulated quadrupole moment Q (Stone, IAEA, INDC(NDS)-0833, 2021). A site's number counts its element's sites in the structure's order.", "Spin–orbit coupling is left out, which can move the gradients at and beside Sn. In our tests it moved some heavy elements' by next to nothing, and Bi's in Bi₂Se₃ by over half."], "caution": "Some of these results are doubtful; see the notes after them.", "structure": {"cell": {"a": 14.094, "b": 5.305, "c": 6.479, "beta": 106.29}, "sites": [["Sc", "8f", 0.1058, 0.0536, 0.9286], ["Sc", "8f", 0.1986, 0.4549, 0.688], ["Sn", "4e", 0, 0.4292, 0.25], ["O", "4c", 0.25, 0.25, 0]], "relaxed_in": "r²SCAN", "starting_structure": "a calculated one from the Alexandria database"}, "values": {"sites": {"Sc1": {"Vzz_1e21_V_per_m2": 2.19, "asymmetry": 0.98, "isotope": "45Sc", "quadrupole_coupling_size_MHz": 11.7, "highest_NQR_line_MHz": 2.24}, "Sc2": {"Vzz_1e21_V_per_m2": -1.96, "asymmetry": 0.4, "Vzz_axis": "towards a neighbouring O", "isotope": "45Sc", "quadrupole_coupling_size_MHz": 10.4, "highest_NQR_line_MHz": 2.2}, "Sn": {"Vzz_1e21_V_per_m2": 24.0, "asymmetry": 0.22}, "O": {"Vzz_1e21_V_per_m2": -0.65, "asymmetry": 0.79, "isotope": "17O", "quadrupole_coupling_size_MHz": 0.401, "highest_NQR_line_MHz": 0.11}}}, "ground_state": {"method": "r²SCAN", "program": "dft", "energy_above_hull_meV_per_atom": 111, "magnetic_order": "none"}, "notes_on_the_results": {"notes": ["At Sn and O, a coarser mesh of k-points may change the gradient by up to a quarter, or by 0.04 × 10²¹ V/m² where it is small.", "Where the asymmetry is near 1, Vzz's sign and axis say little."]}, "run_times": {"this_property": ["r²SCAN single point with electric field gradients, 2 runs (12 atoms): 20 s (420 k-points) and 21 s (880 k-points) on 16 vCPUs."]}}